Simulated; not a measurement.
{"formula": "Ti6In2P", "space_group": "P-62m", "property": "magnetic moments under pressure", "method": {"name": "r²SCAN, from cells of slightly less and more volume with the shape and atoms relaxed, at 0 K", "program": "dft", "known_error": "In our tests of r²SCAN on three strongly magnetic metals, the net moment's fall with pressure was within 12% of the measured one in two of them, but three times too small in YFe₂, and in 29 crystals whose d ln m/d ln V was 1 or more, another meta-GGA found no magnetic order in half, and typically differed by a factor of two in the rest."}, "caution": "The crystal's structure or ground state is in some doubt; see the notes after the results.", "structure": {"cell": {"a": 7.406, "c": 3.342}, "sites": [["Ti", "3f", 0.2445, 0, 0], ["Ti", "3g", 0.6384, 0, 0.5], ["In", "2c", "1/3", "2/3", 0], ["P", "1b", 0, 0, 0.5]], "relaxed_in": "r²SCAN", "starting_structure": "a calculated one from the Alexandria database"}, "values": {"log_moment_slope_with_log_volume": 2.42, "hydrostatic_bulk_modulus_GPa": 113}, "ground_state": {"method": "r²SCAN", "program": "dft", "energy_above_hull_meV_per_atom": 21, "magnetic_order": "antiferromagnetic"}, "notes_on_the_results": {"notes": ["With 2% less and more volume (steps of 0.02 in ln V), and the shape and atoms relaxed, in the same magnetic order, the pressure changes by +2.37 and −2.15 GPa, which is a bulk modulus of 113 GPa. Each 1% of volume changes a by 0.32% and c by 0.36%.", "The integral of the spin density's size, which is 0.34 μB per atom, changes by −4.86% when squeezed and by +4.80% when stretched, so d ln m/d ln V is 2.42.", "The remaining notes are on the crystal's structure and ground state.", "Only some starts reach its moments, and DFT often gives such a metal moments that the real one lacks, so this one's may not be real."]}, "run_times": {"this_property": ["r²SCAN relaxation in a fixed cell, 7 runs (18 atoms, 392 k-points, spin-polarised): from 48 s (2 steps) to 80 s (4 steps) on 16 vCPUs (AMD EPYC), summing to 7.3 min."]}}